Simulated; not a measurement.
{"formula": "Ca2IrPtAl4", "space_group": "Amm2", "property": "electric field gradients and quadrupole couplings", "method": {"name": "r²SCAN", "program": "dft", "known_error": "These runs use's own PAW data, which differ from the ground state's."}, "notes": ["The gradients are for atoms at rest. Vzz is the tensor's principal value of largest size. A coupling is the size of eQVzz/h, for the isotope's tabulated quadrupole moment Q (Stone, IAEA, INDC(NDS)-0833, 2021). A site's number counts its element's sites in the structure's order.", "Spin–orbit coupling is left out, which can move the gradients at and beside Ir and Pt. In our tests it moved some heavy elements' by next to nothing, and Bi's in Bi₂Se₃ by over half.", "We haven't compared a gradient at Pt with measurement, so the known error doesn't cover it."], "structure": {"cell": {"a": 7.239, "b": 4.18, "c": 10.608}, "sites": [["Ca", "2a", 0, 0, 0], ["Ca", "2b", 0.5, 0, 0.1126], ["Ir", "2a", 0, 0, 0.2727], ["Pt", "2b", 0.5, 0, 0.8385], ["Al", "4c", 0.1884, 0, 0.7256], ["Al", "4c", 0.3055, 0, 0.3855]], "relaxed_in": "r²SCAN", "starting_structure": "a calculated one from the Open Quantum Materials Database"}, "values": {"sites": {"Ca1": {"Vzz_1e21_V_per_m2": -4.32, "asymmetry": 0.71, "isotope": "43Ca", "quadrupole_coupling_size_MHz": 4.27, "highest_NQR_line_MHz": 0.866}, "Ca2": {"Vzz_1e21_V_per_m2": -3.6, "asymmetry": 0.68, "isotope": "43Ca", "quadrupole_coupling_size_MHz": 3.55, "highest_NQR_line_MHz": 0.724}, "Ir": {"Vzz_1e21_V_per_m2": 18.6, "asymmetry": 0.17, "Vzz_axis": "along c", "isotope": "191Ir", "quadrupole_coupling_size_MHz": 368, "highest_NQR_line_MHz": 185}, "Pt": {"Vzz_1e21_V_per_m2": 17.7, "asymmetry": 0.51}, "Al1": {"Vzz_1e21_V_per_m2": 3.47, "asymmetry": 0.25, "isotope": "27Al", "quadrupole_coupling_size_MHz": 12.3, "highest_NQR_line_MHz": 3.65}, "Al2": {"Vzz_1e21_V_per_m2": 3.35, "asymmetry": 0.37, "isotope": "27Al", "quadrupole_coupling_size_MHz": 11.9, "highest_NQR_line_MHz": 3.47}}}, "ground_state": {"method": "r²SCAN", "program": "dft", "energy_above_hull_meV_per_atom": 19, "magnetic_order": "none"}, "notes_on_the_results": {"notes": ["By Löwdin's projections in the DFT code, Ir's d orbitals hold 8.27 electrons, and dxy + dx²−y² − (dxz + dyz)/2 − dz² is −0.09, with z along the axis of Vzz. These counts move charge from anions to cations, so they compare only between sites with like neighbours, and to about 0.03 electron. A positive imbalance makes Vzz more positive, but uneven p orbitals, which aren't counted, often outweigh it.", "The gradient at Pt is what is left of large parts that cancel.", "The gradient at Ir is less sure than the known error says.", "At Ca1, Ca2, Pt, Al1 and Al2, a coarser mesh of k-points may change the gradient by up to a quarter, or by 0.04 × 10²¹ V/m² where it is small."]}, "run_times": {"this_property": ["r²SCAN single point with electric field gradients (8 atoms, 2,520 k-points): 4.2 min on 4 vCPUs (Intel Xeon).", "r²SCAN single point with electric field gradients on a coarser k-mesh as a check (8 atoms, 1,344 k-points): 84 s on 4 vCPUs (Intel Xeon).", "r²SCAN single point (8 atoms, 540 k-points): 28 s on 4 vCPUs (AMD EPYC).", "Together these used 24 vCPU-minutes."]}}